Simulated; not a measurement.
{"formula": "SrHfS3", "space_group": "R3c", "property": "relaxed structure and formation energy", "method": {"name": "r²SCAN", "program": "dft", "known_error": "On compounds other than oxides and halides in our tests, it missed measured formation enthalpies by 0.06 eV per atom and volumes by 1.6% on average. Its competing phases and elements may have used any of our builds. Put on one zero, their energies agreed within 0.13 meV per atom in nine of ten, but about one magnetic run in fifty ended in another state."}, "notes": ["A learned potential took the relaxation's first steps, and DFT finished it. No distortion of lower symmetry was looked for, except any that an order of spins or orbitals brings, so the crystal may be unstable against one.", "The values with spin–orbit coupling rest on a further run, with no atom moved. All the others leave it out.", "The hull is built from a list of measured and predicted phases of these elements, in the same method. Most of those were relaxed by a learned potential and then loosely by DFT, which in a few left the potential's cell as it was.", "In our tests the cohesive energies of 22 transition metals missed by 0.4 eV per atom on average, and a compound carries its elements' errors in proportion.", "The gap in r²SCAN is typically 20 to 30% too narrow, by our tests.", "With spin–orbit coupling a gap in r²SCAN is usually too narrow, so it needn't be nearer the real one than the gap without."], "values": {"formation_energy_eV_per_atom": -2.047, "energy_above_hull_meV_per_atom": 51, "cohesive_energy_eV_per_atom": 5.45, "band_gap_eV": 1.8, "gap_is_direct": true, "least_direct_gap_eV": 1.8, "density_g_per_cm3": 5.04, "volume_Å3_per_atom": 23.85, "magnetic_order": "none", "formation_energy_with_spin_orbit_eV_per_atom": -2.045, "band_gap_with_spin_orbit_eV": 1.69, "least_direct_gap_with_spin_orbit_eV": 1.69, "dimensions_of_bonding": 3, "is_polar": true, "nearest_neighbours_Å": {"Hf–S": 2.5, "Sr–S": 2.96}, "neighbours": {"Sr": "9 S (3 at 2.96, 3 at 3.19 and 3 at 3.85 Å) [3 more S at 4.07 Å]", "Hf": "6 S (3 at 2.50 and 3 at 2.55 Å) [HfS₆ octahedron, angles 88 to 95°]", "S": "2 Hf at 2.50 and 2.55 Å (154° apart) and 3 Sr (1 at 2.96, 1 at 3.19 and 1 at 3.85 Å)"}, "shortest_distances_of_other_pairs_Å": {"Sr–Hf": 3.94}, "lowest_mixture_of_other_formulas": [{"formula": "Sr2Hf3S8", "space_group": "C2/m", "share_of_atoms": 0.867, "formation_energy_eV_per_atom": -2.017, "structure_is_from": "Alexandria"}, {"formula": "SrS", "space_group": "Fm-3m", "share_of_atoms": 0.133, "formation_energy_eV_per_atom": -2.464, "structure_is_from": "the Materials Project"}], "energy_above_that_mixture_meV_per_atom": 30}, "structure": {"cell": {"a": 6.983, "c": 16.943}, "sites": [["Sr", "6a", 0, 0, 0], ["Hf", "6a", 0, 0, 0.2325], ["S", "18b", 0.0887, 0.3384, 0.3103]], "relaxed_in": "r²SCAN", "before_relaxation": {"source": "a calculated one from the Alexandria database", "space_group": "R3c", "cell": {"a": 6.993, "c": 17.079}, "sites": [["Sr", "6a", 0, 0, 0], ["Hf", "6a", 0, 0, 0.2292], ["S", "18b", 0.0886, 0.3385, 0.3072]]}}, "notes_on_the_results": {"notes": ["Through its 9 S, Sr shares faces with 2 Hf, edges with 6 Sr and 6 Hf, and corners with 6 Sr. Through its 6 S, Hf shares faces with 2 Sr, edges with 6 Sr, and corners with 6 Hf (Hf–S–Hf 154°).", "The formation energy is relative to fcc Sr (ferromagnetic in r²SCAN, unlike the real metal; the moments lower that metal by about 8 meV per Sr atom), hcp Hf and orthorhombic S₈.", "The crystal lies 51 meV per atom above another structure of this formula, one from OQMD in space group Pnma. That structure has a formation energy of −2.097 eV per atom and 22.8 Å³ per atom, and is listed with 20 atoms in its primitive cell. On its own mesh of k-points, that structure's gap is 1.0 eV in r²SCAN.", "No moments survive from a start with parallel spins.", "The band gap is direct, at Γ."]}, "run_times": {"relaxation_and_ground_state": ["The learned potential PET-MAD, first guess at the structure, which DFT may not use (10 atoms): 15 s on 4 vCPUs (Intel Xeon).", "r²SCAN single point, 3 runs (10 atoms): from 7 s (3×3×3 k-mesh) to 10 s (50 k-points, spin-polarised) on 4 vCPUs (AMD EPYC), summing to 26 s.", "r²SCAN relaxation (10 atoms, 50 k-points, 5 steps): 11 s on 4 vCPUs (AMD EPYC).", "r²SCAN single point with band energies, 4 runs (10 atoms, 50 k-points): from 5 s (bands at 3 k-points) to 14 s (bands at 32 k-points) on 4 vCPUs (AMD EPYC), summing to 37 s.", "r²SCAN+SOC single point with band energies (10 atoms, 3×3×3 k-mesh, bands at 8 k-points): 17 s on 4 vCPUs (AMD EPYC).", "r²SCAN+SOC single point with band energies (10 atoms, 3×3×3 k-mesh, with a search for the band edges over many further k-points): 10 s on 16 vCPUs (AMD EPYC).", "Together these used 9.7 vCPU-minutes."]}}